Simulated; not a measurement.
{"formula": "MnPt6Cu5", "space_group": "Cmmm", "property": "altermagnetism and spin splitting", "method": {"name": "r²SCAN", "program": "dft", "known_error": "Its classing of a given order agreed with a second analysis for all 137 antiferromagnets in our tests, so it is as sure as the calculated order and structure."}, "notes": ["These values belong to the calculated collinear order, which may well not be the real one, and another order would have others.", "The values leave out spin–orbit coupling.", "The remaining notes are on the crystal's structure and ground state.", "r²SCAN can give a metal moments that are too large, or that the real one lacks, and can choose the wrong order."], "caution": "The crystal's structure or ground state is in some doubt; see the notes after the results.", "structure": {"cell": {"a": 3.905, "b": 11.714, "c": 7.17}, "sites": [["Mn", "2a", 0, 0, 0], ["Pt", "4l", 0, 0.5, 0.249], ["Pt", "8n", 0, 0.1674, 0.253], ["Cu", "2d", 0, 0, 0.5], ["Cu", "4i", 0, 0.33, 0], ["Cu", "4j", 0, 0.3356, 0.5]], "relaxed_in": "r²SCAN", "starting_structure": "a calculated one from the Alexandria database"}, "values": {"is_altermagnet": false, "largest_spin_moment_within_a_sphere_μB": 3.92}, "ground_state": {"method": "r²SCAN", "program": "dft", "energy_above_hull_meV_per_atom": 14, "magnetic_order": "antiferromagnetic", "kind_of_order_is_decided_in_this_method": false}, "notes_on_the_results": {"notes": ["In the calculated order, spins are opposed in all of the Mn–Mn pairs at 3.90 Å. The real crystal's pattern can be another.", "It isn't an altermagnet, since a translation takes one spin's atoms to the other's, which makes the two spins' bands the same at every k-point. None of the orders that were searched is one.", "The remaining notes are on the crystal's structure and ground state.", "The magnetic order is undecided, since the lowest states are too close to rank with confidence."]}}